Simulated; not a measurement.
{"material": "amorphous Ti₀.₆Si₀.₄O₁.₄₅N₀.₃₆ on InP", "family": "amorphous insulators on silicon, germanium and other cubic channels", "design": {"channel": "InP", "host": "Ti", "guest": "Si", "share": 0.4, "nitrogen": 0.2}, "what": "one cell of amorphous Ti₀.₆Si₀.₄O₁.₄₅N₀.₃₆", "formula": "Ti24N14O59Si16", "method": "Quenched from the melt with the learned potential PET-MAD, which also gave the vibrations, and relaxed with its cell in r²SCAN (our DFT code). The gap with vibrations is from one snapshot, so its difference from the gap at rest is noisy. A gap is at Γ. It passes over one filled level for every 20 anions, and up to as many empty ones that are spread over fewer than ten atoms. The optical permittivity is from r²SCAN in VASP.", "check_against_measurements": {"summary": "This method failed its check, against internal photoemission from one group on 12 channels and photoemission from seven groups on silicon. Between channels, a change in the insulator's conduction edge over the channel's valence edge was 0.68 eV off (root mean square), where 0.5 was allowed and predicting no change gives 0.70. A change of insulator was 0.69 eV off for electrons, against 0.64, and 0.87 for holes, against 0.92. Without silica, both were about twice as far off as predicting no change. Against internal photoemission, the conduction edges of insulators other than silica lay 0.5 eV too low on silicon, on average, and 0.5 eV too high on germanium. Barriers for holes were 0.7 eV too high on average, and Al₂O₃'s and HfO₂'s on silicon 0.9 to 2.3 eV too high. Nine of the alloy channels weren't compared, SiGe among them. The channel's gap, which the barrier for electrons subtracts, is unchecked, as are the density, the permittivity and the bonds.", "properties": {}}, "caveats": ["By our own rule, a cell is partly crystallised if its cations' strongest Bragg peak is over half a perfect crystal's. Glassy ones have 0.15 to 0.4 of it, and some lie between.", "The hybrid's gaps of these glasses can miss those of real films by about 2 eV either way. Silica's is 9.9 eV against a measured 8.9 (Afanas'ev and Stesmans, 2000)."], "quench_ps": 13.8, "partly_crystallised": false, "density_g_cm3": 2.719, "optical_permittivity_zz": 3.491, "gap_ev": {"r2scan": 2.978, "hse06": 3.972, "dielectric_dependent_pbe0": 5.065, "dielectric_dependent_pbe0_with_vibrations": 4.989}, "cations": {"Si": {"anions_around": 4.062, "median_bond_angstrom": 1.653}, "Ti": {"anions_around": 4.875, "median_bond_angstrom": 1.889}}, "largest_force_left_ev_angstrom": 0.055, "structure_from_learned_potential": {"lattice_angstrom": [[11.851, 0.0, 0.0], [0.0, 11.851, 0.0], [0.0, 0.0, 11.851]], "sites_fractional": [["Si", 0.8289, 0.8265, 0.806], ["O", 0.2342, 0.0745, 0.1511], ["O", 0.9794, 0.841, 0.4872], ["O", 0.4174, 0.9871, 0.5493], ["O", 0.2976, 0.8382, 0.3838], ["Si", 0.336, 0.3133, 0.3435], ["Si", 0.55, 0.9562, 0.5301], ["O", 0.7534, 0.7154, 0.4224], ["O", 0.2718, 0.4818, 0.0182], ["O", 0.4357, 0.666, 0.4194], ["O", 0.861, 0.294, 0.9031], ["Ti", 0.8563, 0.7397, 0.3044], ["Ti", 0.0799, 0.7588, 0.1459], ["O", 0.1835, 0.9305, 0.608], ["O", 0.4227, 0.0395, 0.309], ["N", 0.7825, 0.1586, 0.0794], ["Ti", 0.0631, 0.7024, 0.4625], ["Ti", 0.0334, 0.9117, 0.6334], ["O", 0.0632, 0.0666, 0.0055], ["Si", 0.6914, 0.4989, 0.995], ["O", 0.7304, 0.9222, 0.8185], ["O", 0.0353, 0.0591, 0.711], ["Si", 0.5969, 0.9026, 0.785], ["Ti", 0.3516, 0.5152, 0.1513], ["O", 0.3961, 0.8906, 0.1329], ["Ti", 0.4602, 0.6557, 0.63], ["O", 0.7073, 0.5279, 0.1332], ["O", 0.9429, 0.0936, 0.2175], ["O", 0.2951, 0.0378, 0.9463], ["O", 0.6619, 0.0505, 0.2283], ["O", 0.0493, 0.4409, 0.941], ["Ti", 0.0473, 0.5845, 0.6658], ["Ti", 0.1411, 0.5605, 0.97], ["O", 0.4316, 0.2392, 0.9344], ["N", 0.3004, 0.3841, 0.7981], ["N", 0.9876, 0.5747, 0.5084], ["Ti", 0.789, 0.1439, 0.2612], ["Si", 0.1965, 0.1001, 0.0187], ["O", 0.7926, 0.9149, 0.539], ["Ti", 0.4501, 0.0813, 0.9284], ["O", 0.6763, 0.3614, 0.9992], ["N", 0.2696, 0.3881, 0.4508], ["N", 0.4366, 0.6112, 0.7781], ["Ti", 0.5852, 0.7119, 0.4021], ["Si", 0.8461, 0.8226, 0.0543], ["O", 0.2317, 0.2188, 0.3487], ["O", 0.0821, 0.7301, 0.6278], ["Si", 0.2561, 0.5141, 0.5108], ["Ti", 0.545, 0.1167, 0.3325], ["Ti", 0.3163, 0.7635, 0.0972], ["Ti", 0.9295, 0.0436, 0.0811], ["O", 0.8581, 0.8915, 0.3223], ["Si", 0.595, 0.3384, 0.3824], ["N", 0.322, 0.6548, 0.2222], ["N", 0.6935, 0.2491, 0.3237], ["Ti", 0.9162, 0.4359, 0.8718], ["Ti", 0.7197, 0.7861, 0.5819], ["Si", 0.683, 0.046, 0.0827], ["O", 0.841, 0.1922, 0.6185], ["Ti", 0.3111, 0.3279, 0.9391], ["O", 0.0267, 0.5922, 0.0971], ["O", 0.5992, 0.0736, 0.4751], ["O", 0.7822, 0.7364, 0.7108], ["O", 0.5988, 0.5759, 0.9344], ["O", 0.8752, 0.544, 0.284], ["O", 0.3701, 0.5332, 0.5893], ["N", 0.7854, 0.9477, 0.0639], ["O", 0.8236, 0.0883, 0.4069], ["O", 0.5126, 0.0063, 0.8043], ["N", 0.8281, 0.5276, 0.9637], ["O", 0.8732, 0.3646, 0.1174], ["N", 0.5567, 0.0528, 0.0281], ["O", 0.6068, 0.4687, 0.3379], ["O", 0.3187, 0.3936, 0.2324], ["O", 0.0582, 0.376, 0.3613], ["Ti", 0.3034, 0.9639, 0.2266], ["N", 0.2143, 0.6312, 0.437], ["O", 0.1614, 0.5916, 0.818], ["Ti", 0.7603, 0.2346, 0.4941], ["Ti", 0.2941, 0.5199, 0.7479], ["O", 0.9488, 0.8668, 0.7578], ["O", 0.8438, 0.7672, 0.9293], ["O", 0.8235, 0.7249, 0.1506], ["O", 0.1731, 0.4977, 0.6224], ["O", 0.8509, 0.3548, 0.4611], ["O", 0.5702, 0.8607, 0.428], ["O", 0.0949, 0.2455, 0.5384], ["O", 0.1791, 0.7107, 0.0221], ["O", 0.501, 0.4958, 0.1423], ["O", 0.6323, 0.3237, 0.5151], ["O", 0.56, 0.7868, 0.8536], ["Si", 0.8833, 0.9575, 0.444], ["Ti", 0.3078, 0.8851, 0.54], ["O", 0.6034, 0.6632, 0.5586], ["N", 0.1945, 0.8436, 0.1898], ["O", 0.978, 0.8639, 0.0847], ["N", 0.5985, 0.8797, 0.6418], ["Si", 0.3151, 0.6994, 0.36], ["O", 0.2015, 0.2346, 0.9892], ["Si", 0.7952, 0.2905, 0.0245], ["Si", 0.1523, 0.3017, 0.4297], ["Ti", 0.9379, 0.4626, 0.4017], ["Si", 0.6025, 0.54, 0.2206], ["N", 0.4719, 0.2697, 0.3522], ["O", 0.4156, 0.6876, 0.9978], ["O", 0.0149, 0.7218, 0.302], ["O", 0.3598, 0.7703, 0.6202], ["Si", 0.502, 0.6677, 0.8926], ["O", 0.5968, 0.671, 0.2541], ["O", 0.9867, 0.0287, 0.5122], ["Ti", 0.9904, 0.1524, 0.608], ["Ti", 0.8877, 0.5201, 0.1212], ["O", 0.9361, 0.5103, 0.7374]]}, "structure_after_r2scan": {"lattice_angstrom": [[11.944, 0.281, 0.273], [0.281, 11.584, 0.104], [0.273, 0.104, 12.1]], "sites_fractional": [["Si", 0.8272, 0.8241, 0.8026], ["O", 0.2325, 0.0827, 0.1629], ["O", 0.0138, 0.8622, 0.4527], ["O", 0.4125, 0.9909, 0.5558], ["O", 0.3089, 0.8432, 0.3852], ["Si", 0.336, 0.3171, 0.3553], ["Si", 0.5456, 0.9589, 0.5321], ["O", 0.7517, 0.7051, 0.4222], ["O", 0.2773, 0.4768, 0.0285], ["O", 0.4409, 0.6558, 0.4201], ["O", 0.8771, 0.2889, 0.9102], ["Ti", 0.8489, 0.7263, 0.2966], ["Ti", 0.0848, 0.7626, 0.1536], ["O", 0.1766, 0.9186, 0.6059], ["O", 0.4211, 0.0456, 0.3118], ["N", 0.7851, 0.1577, 0.0835], ["Ti", 0.0624, 0.7062, 0.4469], ["Ti", 0.0251, 0.9156, 0.6243], ["O", 0.0742, 0.0618, 0.0144], ["Si", 0.6953, 0.5025, 0.9916], ["O", 0.7223, 0.9171, 0.8204], ["O", 0.0291, 0.064, 0.705], ["Si", 0.5941, 0.904, 0.7813], ["Ti", 0.3542, 0.5148, 0.156], ["O", 0.397, 0.8926, 0.1454], ["Ti", 0.461, 0.6416, 0.6325], ["O", 0.7056, 0.5353, 0.1255], ["O", 0.9401, 0.0797, 0.2165], ["O", 0.306, 0.0352, 0.9641], ["O", 0.6605, 0.0481, 0.2263], ["O", 0.059, 0.4433, 0.9366], ["Ti", 0.0135, 0.5777, 0.6367], ["Ti", 0.1458, 0.5611, 0.9779], ["O", 0.4311, 0.2456, 0.9376], ["N", 0.2841, 0.3885, 0.8037], ["N", 0.98, 0.5684, 0.4881], ["Ti", 0.7857, 0.1362, 0.2577], ["Si", 0.2018, 0.1005, 0.0318], ["O", 0.8187, 0.8889, 0.5373], ["Ti", 0.4554, 0.0849, 0.9357], ["O", 0.6846, 0.3627, 0.0002], ["N", 0.2589, 0.3929, 0.4584], ["N", 0.4341, 0.6054, 0.78], ["Ti", 0.5879, 0.7075, 0.4069], ["Si", 0.8542, 0.818, 0.0464], ["O", 0.2393, 0.2181, 0.3614], ["O", 0.0446, 0.7288, 0.6106], ["Si", 0.2503, 0.5201, 0.5208], ["Ti", 0.5421, 0.1173, 0.3311], ["Ti", 0.32, 0.7685, 0.1049], ["Ti", 0.9352, 0.038, 0.0802], ["O", 0.8571, 0.8784, 0.3228], ["Si", 0.5942, 0.3425, 0.3802], ["N", 0.3304, 0.6578, 0.2279], ["N", 0.6918, 0.2474, 0.3205], ["Ti", 0.9291, 0.4314, 0.8721], ["Ti", 0.7227, 0.7783, 0.584], ["Si", 0.6868, 0.0471, 0.0822], ["O", 0.8231, 0.1923, 0.6159], ["Ti", 0.3043, 0.3312, 0.9425], ["O", 0.0246, 0.592, 0.0943], ["O", 0.5942, 0.0743, 0.471], ["O", 0.7858, 0.7303, 0.7114], ["O", 0.6, 0.5763, 0.9297], ["O", 0.8675, 0.5424, 0.2759], ["O", 0.3625, 0.5301, 0.5944], ["N", 0.7916, 0.9465, 0.0605], ["O", 0.8186, 0.0783, 0.4038], ["O", 0.5104, 0.0129, 0.8069], ["N", 0.8322, 0.5285, 0.9597], ["O", 0.8754, 0.3646, 0.117], ["N", 0.5632, 0.0555, 0.0288], ["O", 0.6094, 0.4748, 0.334], ["O", 0.3193, 0.3982, 0.2443], ["O", 0.0625, 0.3739, 0.3504], ["Ti", 0.3015, 0.9676, 0.2383], ["N", 0.2173, 0.6417, 0.4421], ["O", 0.1761, 0.6146, 0.8412], ["Ti", 0.7558, 0.2294, 0.4886], ["Ti", 0.2829, 0.5286, 0.754], ["O", 0.9402, 0.874, 0.7493], ["O", 0.8536, 0.7659, 0.9231], ["O", 0.8286, 0.7184, 0.1418], ["O", 0.1623, 0.5157, 0.6306], ["O", 0.8533, 0.3427, 0.4488], ["O", 0.5652, 0.8585, 0.4347], ["O", 0.0818, 0.2544, 0.5383], ["O", 0.1888, 0.7066, 0.0435], ["O", 0.5043, 0.4996, 0.1484], ["O", 0.6306, 0.3289, 0.5087], ["O", 0.551, 0.7846, 0.8408], ["Si", 0.8917, 0.9514, 0.4357], ["Ti", 0.3095, 0.8856, 0.5401], ["O", 0.6037, 0.6612, 0.5644], ["N", 0.1908, 0.8528, 0.1978], ["O", 0.9819, 0.8591, 0.0763], ["N", 0.6078, 0.8893, 0.6394], ["Si", 0.3244, 0.7007, 0.3634], ["O", 0.1993, 0.2374, 0.9989], ["Si", 0.8039, 0.291, 0.0283], ["Si", 0.1492, 0.3048, 0.4325], ["Ti", 0.9337, 0.455, 0.3871], ["Si", 0.6031, 0.5483, 0.2178], ["N", 0.473, 0.2762, 0.3587], ["O", 0.4148, 0.6917, 0.9969], ["O", 0.0105, 0.7088, 0.2968], ["O", 0.3686, 0.7689, 0.6166], ["Si", 0.4977, 0.6657, 0.8881], ["O", 0.6019, 0.6809, 0.256], ["O", 0.9729, 0.0367, 0.5166], ["Ti", 0.9766, 0.1605, 0.6083], ["Ti", 0.8871, 0.5253, 0.1123], ["O", 0.9322, 0.4873, 0.7293]]}, "run_times": ["r²SCAN and HSE06 on the channel's crystal in our DFT code (8 atoms): 28 s on 16 vCPUs (AMD EPYC).", "melt, quench and vibrations of the glass with PET-MAD, 6 runs (113 atoms): 1,363 to 2,914 s each on 4 vCPUs (AMD EPYC, Intel Xeon).", "r²SCAN relaxation of the glass in our DFT code, 6 runs (113 atoms): 298 to 844 s each on 16 vCPUs (Intel Xeon).", "levels of the glass in our DFT code, once with HSE06 and twice with dielectric-dependent PBE0, 6 runs (113 atoms): 553 to 2,884 s each on 16 vCPUs (AMD EPYC, Intel Xeon).", "melt and quench of the insulator on the channel with PET-MAD, 10 runs (254 atoms): 646 to 1,513 s each on 16 vCPUs (AMD EPYC, Intel Xeon).", "r²SCAN relaxation of the stack in our DFT code, 10 runs (254 atoms): 183 to 639 s each on 16 vCPUs (AMD EPYC, Intel Xeon)."]}